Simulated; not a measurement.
{"formula": "Na2HfSe3", "space_group": "C2/m", "property": "refractive index and optical absorption", "method": {"name": "r²SCAN by independent particles, moved to HSE06's gap, without excitons, local fields, phonons or spin–orbit coupling", "program": "dft", "known_error": "In our tests on 54 crystals with direct gaps over 1.2 eV, it missed the refractive index measured below the gap by 3% on average, while Abbe numbers were about a quarter too high, and absorption near the edge was often only half the measured."}, "notes": ["The onsets share the error of HSE06's gap. In our tests on 150 semiconductors to which it gave 1 to 4 eV, HSE06 missed the measured gap by 0.3 eV on average, and was up to about 1 eV too narrow in ionic ones.", "Coordinates of k are in the reciprocal axes of the conventional cell.", "The remaining notes are on the crystal's structure and ground state.", "The gap in r²SCAN is typically 20 to 30% too narrow, by our tests.", "With spin–orbit coupling a gap in r²SCAN is usually too narrow, so it needn't be nearer the real one than the gap without."], "caution": "Some of these results are doubtful; see the notes after them.", "values": {"refractive_index_at_long_wavelengths": 2.5, "electronic_permittivity": 6.26, "refractive_index_at_589_nm": 2.76, "refractive_index_at_589_nm_by_polarisation": {"perpendicular to the ab plane": 2.6, "along b": 2.82, "along a": 2.86}, "birefringence_at_long_wavelengths": 0.156, "birefringence_at_589_nm": 0.26, "abbe_number": null, "onset_of_direct_absorption_at_1_per_μm_eV": 2.88, "onset_above_band_gap_eV": 0.46, "onset_of_direct_absorption_at_10_per_μm_eV": 3.0, "direct_absorption_at_589_nm_per_μm": 0, "efficiency_of_an_ideal_solar_cell_0.5_μm_thick_by_direct_absorption_percent": 5.2}, "structure": {"cell": {"a": 6.916, "b": 11.997, "c": 7.242, "beta": 108.82}, "sites": [["Na", "2a", 0, 0, 0], ["Na", "2d", 0, 0.5, 0.5], ["Na", "4g", 0, 0.343, 0], ["Hf", "4h", 0, 0.1686, 0.5], ["Se", "4i", 0.2134, 0, 0.7215], ["Se", "8j", 0.2437, 0.1809, 0.2765]], "relaxed_in": "r²SCAN", "starting_structure": "a calculated one, made by putting other elements into a structure from the Materials Project or the Crystallography Open Database and relaxing it with the learned potential PET-OMat"}, "ground_state": {"method": "r²SCAN", "program": "dft", "energy_above_hull_meV_per_atom": 0, "magnetic_order": "none"}, "notes_on_the_results": {"notes": ["Every transition is moved up by 0.45 eV, which makes the least direct gap 2.60 eV, as in HSE06. The band gap in HSE06 is 2.42 eV, and without phonons nothing is absorbed between the two.", "The transition across r²SCAN's least direct gap, at the zone-boundary point k = (0, 1, 0), is forbidden or nearly so: its Kane energy 2|p|²/m is under 0.01 eV. The first transition at that point whose mean Kane energy is 1 eV or more lies 0.30 eV higher.", "The polarisations' onsets lie close together: their spread, from where one reaches 1 per μm to where all do, is 0.03 eV.", "Up to 10 eV, the mean ε₂, smoothed by 0.1 eV, has peaks of 7.7 at 3.2 eV, 9.7 at 3.8 eV, 7.7 at 5.9 eV and 6.4 at 8.0 eV.", "The mean index rises by 0.2898 from 656 to 486 nm, for an Abbe number of 6.1, which doesn't count, since the crystal absorbs at or near those wavelengths.", "Sunlight (AM1.5G) offers 7.2 mA/cm² above the band gap of 2.42 eV, of which a film 500 nm thick on a mirror, with no reflection at its front, absorbs 2.7 by direct transitions. With only the radiative loss of a perfect absorber with that gap, a film's efficiency would be 5.2%.", "Spin–orbit coupling, which is left out, narrows the least direct gap by 0.05 eV, and may move the onsets by as much."]}, "run_times": {"this_property": ["HSE06 single point with band energies (12 atoms, 36 k-points, bands at 5 k-points): 29 s on 16 vCPUs (AMD EPYC).", "r²SCAN single point with independent-particle optics (12 atoms, 4×4×4 k-mesh, 155 bands, k·p interpolation between the k-points): 81 s on 4 vCPUs (AMD EPYC).", "r²SCAN single point with independent-particle optics (12 atoms, 4×4×4 k-mesh, 1 k-point for the optics, 31 empty bands): 25 s on 4 vCPUs (AMD EPYC).", "Together these used 15 vCPU-minutes."]}}